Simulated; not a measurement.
{"material": "amorphous SiO₂/largely crystalline HfO₂ with an oxide layer of 75% Ag and 25% Sr", "family": "dipole layers between amorphous silica and largely crystalline hafnia", "design": {"dopant": "Ag", "codopant": "Sr", "share": 25}, "added_cations_1e14_per_cm2": {"Ag": 5.44, "Sr": 1.81}, "method": "Learned potentials made this structure. NEP89 quenched the two films, and PET-MAD relaxed them, and then, with every mass set to 25 u, melted the middle of the stack at 5000 K, held it at 3200 K for 4.5 ps, cooled it to 1400 K in 9 ps and then to 100 K, and relaxed it. r²SCAN at 500 eV (PAW, Γ point, dipole correction) then relaxed it for up to 12 steps, towards 0.12 eV/Å. Atoms tagged 0 stayed where the potentials put them, and those tagged 2 moved as one body. The undoped stacks' and crystalline oxides' values were calculated beforehand in the DFT code, with the same PAW files. A threshold shift is the vacuum step of a blank, which is the same stack with a layer of HfO₂, less this stack's.", "check_against_measurements": "This method missed its check: for six elements, differences between mean shifts were 0.32 V off, where 0.25 was allowed and predicting no change gives 0.44. That supports a large change's direction, and not its size. The other quantities are unchecked. No measured shift was compared for Ag. Measured with Sr alone, in other stacks: the most negative of five caps of unknown dose (Kirsch et al., Applied Physics Letters, 2008), whose shifts were 0.25 to 0.6 V in size (Sivasubramani et al., VLSI Symposium 2007).", "limits": "There is no silicon channel, gate metal or fixed charge, and the layer was put at the interface by hand. The potentials have no explicit long-range electrostatics. PET-MAD's energies favour large dipoles more than r²SCAN's do, so it probably exaggerates differences between layers. The slab's free faces can set its gap. The melt's height is fixed by an assumed volume for each oxide, which the added thickness mostly repeats.", "note": "This is one small glass. Its step scatters from glass to glass by 0.6 to 1.2 V, depending on the layer, so only the mean of many is a prediction. A state's shares are as the DFT code divides it among the atoms, and another division would give other shares.", "zero_of_the_shifts": "The blank only adds HfO₂ to HfO₂, which should shift nothing, yet its vacuum step lies 0.26 ± 0.05 V from that of the stack with no layer, for an unknown cause. So the zero of these shifts is unsure by about that much, and those from the blank were mostly more negative than the measured ones.", "threshold_shift_of_all_cells_V": {"mean": -1.051, "standard_error": 0.075, "cells": 123, "mean_from_the_stack_with_no_layer": -0.787}, "r2SCAN": {"vacuum_step_hafnia_less_silica_eV": -0.576, "slab_gap_eV": 2.428, "highest_filled_state_shares": {"O": 0.4, "Si": 0.0, "Hf": 0.02, "Sr": 0.01, "Ag": 0.57}, "lowest_empty_state_shares": {"O": 0.46, "Si": 0.03, "Hf": 0.06, "Sr": 0.05, "Ag": 0.41}, "threshold_shift_V": -1.069, "largest_force_left_eV_per_angstrom": 0.393, "dopants": {"Ag": {"effective_coordination_number": 2.12, "oxygen_bond_angstrom": 2.156, "share_of_its_oxygens_on_Si": 0.12, "share_of_its_oxygens_on_Hf": 0.75}, "Sr": {"effective_coordination_number": 3.71, "oxygen_bond_angstrom": 2.447, "share_of_its_oxygens_on_Si": 0.38, "share_of_its_oxygens_on_Hf": 0.5}}, "Si_O_Si_bridges": 47, "oxygens_on_one_Si": 2, "O_O_bonds": 0}, "structure_from_the_learned_potentials": {"cell_angstrom": [10.5, 10.5, 29.0], "elements": "O O O O O O Si Si Si O O O Si O Si Si Si Si O O O O O Si O O O Si O O Si O O O Si O O O Si O O Si O O O O O Si Si O Si O O O O O Si O O Si O Si O Si Si Si O O Si O O O O Hf Hf O Hf Hf O O Hf O O O Hf O O O O O O O Hf O Hf O O O O O Hf Hf O O O Hf Hf Hf O Hf O Hf O O O Hf O Hf O O O O O Hf O O O O O Hf O O Hf O Hf O O O Hf O O Hf Hf O O Sr Ag O Ag O Sr O Ag Ag Ag O Ag", "tags": "1100110000001101000110000111010110110110110000010000101110000101010101111222211212222121212221212122212221121111211212122121111222121111111122121111111111111", "positions_angstrom": [[0.869, 5.417, 12.258], [2.986, 5.595, 10.692], [2.245, 6.961, 6.094], [9.739, 0.756, 5.308], [0.632, 1.182, 11.156], [7.332, 10.231, 10.109], [4.377, 3.445, 6.876], [8.325, 4.834, 6.656], [2.793, 5.748, 7.022], [3.972, 4.904, 6.243], [1.731, 2.239, 8.946], [9.006, 8.667, 5.635], [4.982, 0.299, 12.15], [4.015, 9.597, 12.762], [6.05, 4.673, 8.884], [7.824, 0.387, 11.53], [5.438, 9.182, 6.712], [8.047, 7.608, 6.432], [8.058, 1.578, 7.078], [2.564, 2.766, 11.43], [3.634, 8.053, 10.588], [2.16, 9.079, 7.845], [0.265, 2.458, 6.884], [9.608, 6.411, 8.667], [4.755, 3.789, 8.436], [7.003, 3.996, 10.031], [2.79, 7.143, 12.858], [0.292, 10.135, 11.345], [3.973, 8.956, 6.036], [8.844, 4.434, 12.054], [6.451, 1.424, 6.956], [7.928, 2.001, 11.474], [9.05, 6.77, 19.931], [10.213, 9.863, 7.515], [10.166, 4.919, 11.258], [0.25, 3.681, 10.417], [1.187, 9.284, 5.437], [5.451, 6.046, 9.624], [3.277, 2.885, 12.878], [9.506, 5.06, 7.768], [9.62, 6.069, 10.246], [2.496, 5.647, 12.228], [5.422, 9.258, 8.355], [1.712, 4.614, 7.494], [3.032, 2.526, 6.762], [6.487, 8.022, 6.306], [5.645, 2.652, 6.244], [3.914, 6.593, 9.816], [9.346, 2.083, 6.218], [3.34, 6.514, 8.335], [2.411, 8.58, 6.309], [6.914, 4.845, 7.503], [6.555, 0.043, 12.548], [8.411, 7.38, 8.041], [0.323, 9.413, 9.934], [9.255, 10.165, 11.954], [1.31, 2.47, 10.477], [0.404, 7.352, 8.438], [8.251, 6.157, 5.719], [1.647, 2.975, 7.516], [6.047, 0.08, 6.152], [2.967, 8.542, 12.026], [5.942, 1.275, 8.489], [7.454, 3.594, 11.575], [10.173, 9.781, 5.894], [5.883, 10.439, 9.374], [8.738, 3.546, 5.734], [4.799, 0.218, 10.551], [0.667, 8.96, 8.458], [4.492, 1.718, 12.777], [1.507, 9.332, 12.129], [2.607, 2.55, 14.274], [5.582, 5.642, 16.073], [2.042, 4.357, 22.16], [9.039, 4.35, 22.166], [0.29, 0.215, 21.868], [0.295, 6.94, 23.262], [7.271, 7.875, 19.532], [1.98, 9.326, 19.987], [7.293, 5.466, 21.881], [9.036, 5.273, 18.528], [7.293, 0.217, 21.875], [5.544, 5.796, 23.692], [0.274, 2.937, 21.677], [3.791, 1.687, 23.261], [5.313, 6.801, 19.236], [2.04, 0.547, 23.678], [3.735, 9.228, 18.049], [5.538, 2.985, 23.646], [0.128, 6.498, 17.971], [2.05, 8.24, 23.624], [3.809, 8.189, 21.673], [0.286, 1.688, 23.26], [3.777, 1.263, 17.758], [3.8, 6.942, 23.261], [8.769, 7.834, 14.53], [9.045, 8.237, 23.638], [2.525, 6.11, 16.54], [2.046, 5.8, 23.684], [2.033, 2.987, 23.627], [5.545, 9.602, 22.157], [0.274, 7.918, 19.567], [9.041, 0.542, 23.686], [3.794, 0.217, 21.866], [5.55, 8.238, 23.636], [7.234, 2.618, 19.552], [5.578, 0.014, 18.165], [5.544, 4.351, 22.169], [7.404, 3.958, 17.989], [3.799, 2.699, 19.467], [2.019, 4.045, 20.005], [9.017, 0.091, 18.492], [5.536, 0.542, 23.684], [7.33, 1.204, 17.996], [0.234, 4.007, 18.049], [7.289, 1.688, 23.268], [2.079, 1.542, 19.646], [9.04, 9.601, 22.159], [5.48, 1.525, 19.671], [9.048, 5.795, 23.69], [3.799, 2.938, 21.68], [9.033, 9.294, 20.07], [3.797, 5.464, 21.876], [1.939, 0.043, 18.16], [5.602, 10.02, 16.168], [5.614, 4.054, 19.953], [9.024, 1.528, 19.903], [9.032, 2.985, 23.644], [7.287, 2.935, 21.683], [2.043, 9.606, 22.153], [3.805, 4.218, 18.067], [0.291, 5.463, 21.875], [3.767, 8.051, 19.619], [0.19, 1.228, 18.006], [0.32, 2.622, 19.557], [9.028, 4.03, 20.072], [0.153, 9.236, 18.095], [7.398, 9.216, 18.098], [1.905, 5.245, 18.187], [5.564, 9.284, 19.977], [0.289, 8.188, 21.676], [7.297, 6.942, 23.268], [5.749, 5.202, 18.008], [7.299, 8.186, 21.678], [7.461, 6.466, 18.016], [3.698, 0.68, 15.261], [9.773, 7.098, 16.158], [3.442, 4.55, 12.976], [10.389, 9.444, 15.021], [1.754, 10.158, 16.1], [7.161, 5.701, 14.203], [6.445, 4.013, 12.708], [3.28, 4.371, 15.479], [5.05, 7.78, 16.171], [2.15, 8.068, 16.033], [2.148, 6.801, 19.475], [7.331, 9.102, 15.327]]}, "structure_after_r2SCAN": {"cell_angstrom": [10.5, 10.5, 29.0], "elements": "O O O O O O Si Si Si O O O Si O Si Si Si Si O O O O O Si O O O Si O O Si O O O Si O O O Si O O Si O O O O O Si Si O Si O O O O O Si O O Si O Si O Si Si Si O O Si O O O O Hf Hf O Hf Hf O O Hf O O O Hf O O O O O O O Hf O Hf O O O O O Hf Hf O O O Hf Hf Hf O Hf O Hf O O O Hf O Hf O O O O O Hf O O O O O Hf O O Hf O Hf O O O Hf O O Hf Hf O O Sr Ag O Ag O Sr O Ag Ag Ag O Ag", "tags": "1100110000001101000110000111010110110110110000010000101110000101010101111222211212222121212221212122212221121111211212122121111222121111111122121111111111111", "positions_angstrom": [[0.842, 5.355, 12.205], [3.086, 5.473, 10.734], [2.245, 6.961, 6.094], [9.739, 0.756, 5.308], [0.64, 1.128, 11.155], [7.306, 10.183, 10.109], [4.377, 3.445, 6.876], [8.325, 4.834, 6.656], [2.793, 5.748, 7.022], [3.972, 4.904, 6.243], [1.731, 2.239, 8.946], [9.006, 8.667, 5.635], [4.939, 0.245, 12.201], [3.982, 9.492, 12.727], [6.05, 4.673, 8.884], [7.787, 0.338, 11.535], [5.438, 9.182, 6.712], [8.047, 7.608, 6.432], [8.058, 1.578, 7.078], [2.577, 2.746, 11.325], [3.574, 7.977, 10.573], [2.16, 9.079, 7.845], [0.265, 2.458, 6.884], [9.608, 6.411, 8.667], [4.755, 3.789, 8.436], [7.021, 3.962, 9.982], [2.802, 7.019, 12.846], [0.27, 10.088, 11.36], [3.973, 8.956, 6.036], [8.801, 4.337, 11.998], [6.451, 1.424, 6.956], [7.916, 1.937, 11.434], [7.315, 5.689, 19.824], [10.213, 9.863, 7.515], [10.107, 4.856, 11.237], [0.215, 3.63, 10.388], [1.187, 9.284, 5.437], [5.464, 6.045, 9.62], [3.1, 2.677, 12.84], [9.506, 5.06, 7.768], [9.624, 6.044, 10.234], [2.465, 5.514, 12.226], [5.422, 9.258, 8.355], [1.712, 4.614, 7.494], [3.032, 2.526, 6.762], [6.487, 8.022, 6.306], [5.645, 2.652, 6.244], [3.913, 6.532, 9.82], [9.346, 2.083, 6.218], [3.34, 6.514, 8.335], [2.411, 8.58, 6.309], [6.914, 4.845, 7.503], [6.522, 0.011, 12.564], [8.411, 7.38, 8.041], [0.318, 9.384, 9.941], [9.231, 10.113, 11.958], [1.277, 2.429, 10.46], [0.404, 7.352, 8.438], [8.251, 6.157, 5.719], [1.647, 2.975, 7.516], [6.047, 0.08, 6.152], [2.937, 8.445, 12.018], [5.942, 1.275, 8.489], [7.432, 3.528, 11.536], [10.173, 9.781, 5.894], [5.861, 10.44, 9.388], [8.738, 3.546, 5.734], [4.794, 0.211, 10.582], [0.667, 8.96, 8.458], [4.38, 1.634, 12.831], [1.471, 9.249, 12.161], [2.109, 2.128, 13.938], [3.826, 4.76, 16.024], [0.296, 3.242, 22.042], [7.293, 3.236, 22.048], [-1.456, -0.899, 21.751], [-1.451, 5.826, 23.144], [5.531, 6.812, 19.411], [0.244, 8.25, 19.871], [5.547, 4.351, 21.764], [7.295, 4.22, 18.418], [5.547, -0.898, 21.758], [3.798, 4.682, 23.575], [-1.472, 1.822, 21.56], [2.045, 0.573, 23.144], [3.569, 5.747, 19.123], [0.294, -0.567, 23.561], [2.002, 8.195, 17.939], [3.793, 1.87, 23.528], [-1.628, 5.449, 17.86], [0.304, 7.126, 23.507], [2.063, 7.075, 21.555], [-1.46, 0.574, 23.143], [2.057, 0.279, 17.668], [2.054, 5.828, 23.143], [7.155, 7.239, 14.497], [7.3, 7.123, 23.521], [0.726, 5.187, 16.445], [0.3, 4.686, 23.567], [0.288, 1.872, 23.51], [3.8, 8.487, 22.039], [-1.457, 6.857, 19.443], [7.296, -0.572, 23.568], [2.049, -0.898, 21.749], [3.804, 7.124, 23.518], [5.498, 1.563, 19.433], [3.83, -1.012, 18.095], [3.799, 3.237, 22.051], [5.646, 2.916, 17.878], [2.064, 1.666, 19.355], [0.275, 2.976, 19.877], [7.28, -0.963, 18.367], [3.791, -0.573, 23.566], [5.596, 0.161, 17.889], [-1.501, 2.957, 17.929], [5.543, 0.574, 23.15], [0.34, 0.478, 19.53], [7.295, 8.487, 22.041], [3.742, 0.459, 19.577], [7.302, 4.68, 23.572], [2.053, 1.823, 21.562], [7.299, 8.205, 19.924], [2.051, 4.35, 21.759], [0.228, -0.974, 18.042], [3.811, 9.146, 16.059], [3.859, 2.973, 19.848], [7.287, 0.444, 19.785], [7.287, 1.871, 23.526], [5.541, 1.82, 21.565], [0.298, 8.491, 22.035], [2.06, 3.2, 17.943], [-1.454, 4.348, 21.758], [2.023, 6.995, 19.508], [-1.552, 0.182, 17.879], [-1.425, 1.559, 19.431], [7.283, 2.942, 19.944], [-1.536, 8.19, 17.959], [5.621, 8.175, 17.988], [0.171, 4.189, 18.06], [3.814, 8.21, 19.872], [-1.457, 7.073, 21.558], [5.552, 5.827, 23.15], [3.997, 4.173, 17.886], [5.553, 7.072, 21.56], [5.737, 5.426, 17.896], [2.092, 0.006, 15.18], [8.108, 6.324, 16.107], [3.27, 4.356, 13.093], [8.78, 8.687, 14.948], [0.152, 9.325, 15.947], [5.597, 5.204, 14.313], [6.316, 3.86, 12.577], [1.504, 3.742, 15.171], [3.344, 6.891, 16.08], [0.47, 7.178, 15.883], [0.417, 5.733, 19.346], [5.612, 8.379, 15.28]]}, "run_times": ["melt and quench of 2 cells with the learned potential PET-MAD, 64 runs (157 atoms): 2,708 to 5,599 s each on 4 vCPUs (AMD EPYC, Intel Xeon).", "r²SCAN relaxation, 125 runs (157 atoms): 108 to 845 s each on 16 vCPUs (AMD EPYC, Intel Xeon).", "HSE06 single point, 4 runs (157 atoms): 424 to 968 s each on 16 vCPUs (AMD EPYC, Intel Xeon)."]}